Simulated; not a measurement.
{"formula": "MgNiSi2", "space_group": "P2_1/m", "property": "electron–phonon coupling and superconductivity", "method": {"name": "Harmonic phonons and their coupling to the electrons by linear response in r²SCAN, without spin–orbit coupling, and then the isotropic Eliashberg equations, with an assumed μ* of 0.13, the conventional value (arXiv:cond-mat/9604124), which we take at the phonons' root mean square energy", "program": "dft", "known_error": "In our tests on 39 superconductors it gave 0.3 to 5.5 times the measured transition temperature, and typically 1.3 times, on 20 its λ was typically 1.5 times the value inferred from experiment, and a few metals that hardly superconduct, or don't, got transitions of up to 12 K."}, "notes": ["The mesh of phonons stands for a supercell 11 Å wide. The electrons' smearing of 0.4 eV, with which the phonons were calculated, can hide a weak charge-density wave. For the sums over the Fermi surface, the phonons and their coupling were interpolated onto a much denser mesh.", "The anisotropic transition temperature is from equations that let the gap vary over the Fermi surface, and follow the density of states away from the Fermi level.", "A transition temperature of zero means that none was found down to 0.1 K."], "caution": "Some of these results are doubtful; see the notes after them.", "values": {"electron_phonon_coupling_lambda": 0.34, "lambda_by_the_element_that_moves": {"Mg": 0.08, "Ni": 0.11, "Si": 0.15}, "three_lowest_branches_share_of_lambda_percent": 29, "most_strongly_coupled_share_of_the_zone_that_gives_half_of_lambda_percent": 44, "superconducting_temperature_K": 0.0, "superconducting_temperature_at_other_mu_star_K": {"0.10": 0.32, "0.16": 0}, "superconducting_temperature_anisotropic_K": 0.11, "sommerfeld_coefficient_with_phonon_enhancement_mJ_per_K2_per_mol_of_formula_units": 3.6, "states_of_both_spins_at_fermi_level_per_eV_per_atom": 0.28, "plasma_energy_eV": 5.4, "root_mean_square_fermi_speed_1e6_m_per_s": 0.77, "coupling_weighted_logarithmic_mean_phonon_energy_meV": 22, "coupling_weighted_root_mean_square_phonon_energy_meV": 29, "lambda_times_mean_square_phonon_energy_meV2": 290, "phonon_energy_below_which_half_of_lambda_lies_meV": 22, "highest_phonon_energy_meV": 59}, "structure": {"cell": {"a": 3.695, "b": 3.645, "c": 8.851, "beta": 98.38}, "sites": [["Mg", "2e", 0.1423, 0.25, 0.2223], ["Ni", "2e", 0.3086, 0.25, 0.6645], ["Si", "2e", 0.4212, 0.25, 0.9217], ["Si", "2e", 0.7498, 0.25, 0.4999]], "relaxed_in": "r²SCAN", "starting_structure": "a calculated one from the Alexandria database"}, "ground_state": {"method": "r²SCAN", "program": "dft", "energy_above_hull_meV_per_atom": 35, "magnetic_order": "none"}, "notes_on_the_results": {"notes": ["With an eighth of the points on the mesh for the Fermi surface, λ comes out within 1%. The full mesh's density of states is within 3% of the converged one. The phonons' own mesh wasn't refined. At q = (0, 0, 0.5), q = (0, 0.5, 0.5), q = (0.5, 0, 0), q = (0.5, 0, −0.5), q = (0.5, 0.5, 0) and q = (0.5, 0.5, −0.5) in the reciprocal axes of the cell that is given, where a distortion would double the primitive cell, the phonons are merely interpolated, so an instability there could be missed."]}, "run_times": {"this_property": ["r²SCAN single point, 2 runs (8 atoms): 5 s (80 k-points) and 31 s (792 k-points) on 4 vCPUs (Intel Xeon).", "r²SCAN relaxation (8 atoms, 320 k-points, 2 steps): 15 s on 4 vCPUs (Intel Xeon 6975P-C).", "r²SCAN DFPT electron–phonon coupling with its ground state, Boltzmann resistivity and Eliashberg equations (8 atoms, 324 k-points, 12-point q-mesh, 6,144-point fine k- and q-mesh): 53 min on 60 vCPUs (Intel Xeon).", "Together these used 53 vCPU-hours."]}}